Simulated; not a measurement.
{"formula": "CrOF", "space_group": "P2_1/m", "property": "relaxed structure and formation energy", "method": {"name": "r²SCAN+U (U = 1 eV on Cr)", "program": "dft", "known_error": "On oxides and halides with a U in our tests, it missed measured formation enthalpies by 0.03 eV per atom and volumes by 1% on average. Its competing phases and elements may have used any of our builds. Put on one zero, their energies agreed within 0.13 meV per atom in nine of ten, but about one magnetic run in fifty ended in another state."}, "notes": ["The hull is built from a list of measured and predicted phases of these elements, in the same method. Most of those were relaxed by a learned potential and then loosely by DFT, which in a few left the potential's cell as it was.", "The energies of the metals with a U, and of O₂, F₂ and Cl₂, each have a shift that is fitted to measured formation enthalpies.", "In our tests on fluorides of Cr and Co, the method favoured the metal's higher valence by about 0.2 eV per metal atom, which bears on the energy above the hull.", "A label such as Cr1 counts that element's sites, in the structure's order.", "The formation energy is relative to Cr's fitted energy, O₂'s fitted energy and F₂'s fitted energy.", "In our tests on oxides, the gap in r²SCAN with a U missed measured ones by 0.5 eV on average, and was about as often too wide as too narrow.", "r²SCAN+U can choose the wrong magnetic order, or give one to a crystal that really has none."], "caution": "Some of these results are doubtful; see the notes after them.", "structure": {"cell": {"a": 7.623, "b": 2.993, "c": 12.726, "beta": 84.18}, "sites": [["Cr", "2e", 0.1609, 0.25, 0.4577], ["Cr", "2e", 0.3364, 0.25, 1.0301], ["Cr", "2e", 0.7277, 0.25, 0.3419], ["Cr", "2e", 0.619, 0.25, 0.7592], ["O", "2e", 0.5207, 0.25, 0.2715], ["O", "2e", 0.5285, 0.25, 0.9167], ["O", "2e", 0.9117, 0.25, 0.4389], ["O", "2e", 0.7572, 0.25, 0.6281], ["F", "2e", 0.2262, 0.25, 0.1814], ["F", "2e", 0.1743, 0.25, 0.7384], ["F", "2e", 0.3666, 0.25, 0.5633], ["F", "2e", 0.7983, 0.25, 0.0174]], "relaxed_in": "r²SCAN+U (U = 1 eV on Cr)", "before_relaxation": {"source": "a calculated one from the Materials Project", "space_group": "P2_1/m", "cell": {"a": 7.746, "b": 3.063, "c": 11.849, "beta": 96.29}, "sites": [["Cr", "2e", 0.1137, 0.25, 0.4222], ["Cr", "2e", 0.3319, 0.25, 0.9845], ["Cr", "2e", 0.6436, 0.25, 0.3624], ["Cr", "2e", 0.7145, 0.25, 0.7844], ["O", "2e", 0.3979, 0.25, 0.2959], ["O", "2e", 0.5622, 0.25, 0.9218], ["O", "2e", 0.872, 0.25, 0.4576], ["O", "2e", 0.8927, 0.25, 0.6824], ["F", "2e", 0.1657, 0.25, 0.1093], ["F", "2e", 0.3037, 0.25, 0.7307], ["F", "2e", 0.396, 0.25, 0.5369], ["F", "2e", 0.7823, 0.25, 0.0986]]}}, "values": {"formation_energy_eV_per_atom": -2.579, "energy_above_hull_meV_per_atom": 93, "band_gap_eV": 1.9, "gap_is_direct": false, "least_direct_gap_eV": 1.98, "density_g_per_cm3": 4.0, "volume_Å3_per_atom": 12.04, "magnetic_order": "ferrimagnetic", "kind_of_order_is_decided_in_this_method": true, "net_moment_μB_per_formula_unit": 0.0, "dimensions_of_bonding": 3, "is_polar": false, "nearest_neighbours_Å": {"Cr–O": 1.88, "Cr–F": 1.92}, "neighbours": {"Cr1": "5 O (2 at 1.92, 1 at 1.94 and 2 at 2.03 Å) and 1 F at 2.17 Å [CrO₅F octahedron, uneven bonds, angles 76 to 103°]", "Cr2": "3 F (2 at 1.95 and 1 at 2.02 Å) and 3 O (1 at 1.95 and 2 at 1.97 Å) [CrF₃O₃ octahedron, angles 80 to 101°]", "Cr3": "2 O at 1.89 and 1.96 Å and 4 F (2 at 1.92 and 2 at 2.01 Å) [CrO₂F₄ octahedron, angles 81 to 102°]", "Cr4": "4 O (1 at 1.88, 2 at 1.90 and 1 at 2.05 Å) and 2 F at 2.09 Å [CrO₄F₂ octahedron, angles 78 to 104°]", "O1 and O4": "3 Cr at 1.88 to 1.92 Å", "O2 and O3": "4 Cr at 1.94 to 2.05 Å", "F1 and F3": "3 Cr at 2.01 to 2.17 Å", "F2 and F4": "2 Cr at 1.92 to 1.95 Å (101 to 102° apart)"}, "shortest_distances_of_other_pairs_Å": {"Cr–Cr": 2.94}, "lowest_mixture_of_other_formulas": [{"formula": "Cr2O3", "space_group": "R-3c", "share_of_atoms": 0.556, "formation_energy_eV_per_atom": -2.375, "structure_is_from": "the Materials Project"}, {"formula": "CrF3", "space_group": "R-3c", "share_of_atoms": 0.444, "formation_energy_eV_per_atom": -3.044, "structure_is_from": "the Materials Project"}], "energy_above_that_mixture_meV_per_atom": 93}, "notes_on_the_results": {"notes": ["DFT reaches this structure both by itself and after a learned potential has taken the relaxation's first steps. No distortion of lower symmetry was looked for, except any that an order of spins or orbitals brings, so the crystal may be unstable against one.", "The crystal's relaxation moved far from the starting structure.", "Through its 2 to 5 O and 1 to 4 F, each Cr shares edges with 4 to 6 Cr, and corners with 1 to 5 Cr (Cr–O–Cr 128 to 151°).", "Another structure of this formula, one from the Materials Project in space group Pmmn, lies 58 meV per atom below the crystal. That structure has a formation energy of −2.637 eV per atom and 11.1 Å³ per atom, and is listed with 6 atoms in its primitive cell. On its own mesh of k-points, that structure's gap is 2.4 eV in r²SCAN+U (a full calculation may find another magnetic order, and a gap that differs by about 1 eV).", "Occupations of the d shells' natural orbitals, out of 1 for each spin, with U = 1 eV on Cr: Cr1, majority 0.98 × 3, 0.32, 0.27 and minority 0.25, 0.20, 0.11, 0.09, 0.08; Cr2, majority 0.98 × 3, 0.29 × 2 and minority 0.22, 0.21, 0.08 × 3; Cr3, majority 0.98 × 2, 0.97, 0.31, 0.21 and minority 0.25, 0.17, 0.12, 0.09, 0.06; Cr4, majority 0.98 × 2, 0.97, 0.30, 0.27 and minority 0.24, 0.21, 0.12, 0.11, 0.07.", "The band gap is indirect, from a point near k = (0.5, 0.21, 0.5) to a point near k = (0, 0.39, 0). Both edges of the gap belong to the spin of the positive moments. The least direct gap within one spin lies at a point near k = (0, 0.33, 0). Here k is in the reciprocal axes of the conventional cell."]}, "run_times": {"relaxation_and_ground_state": ["The learned potential PET-OMat, first guess at the structure, which DFT may not use (24 atoms): 16 s on 4 vCPUs (AMD EPYC).", "r²SCAN+U single point, 41 runs (24 atoms): from 14 s (24 k-points, light settings) to 52 s (36 k-points, spin-polarised) on 4 vCPUs, summing to 19 min.", "r²SCAN+U single point, 30 runs (spin-polarised): from 6 s to 41 s (both of those: 48 atoms, 21 k-points, light settings) on 16 vCPUs, summing to 7.8 min.", "r²SCAN+U relaxation, 7 runs (spin-polarised): from 11 s (24 atoms, 36 k-points, 2 steps) to 39 s (24 atoms, 36 k-points, 11 steps) on 16 vCPUs, summing to 3.1 min.", "r²SCAN+U single point with band energies, 2 runs (24 atoms, 140 k-points, spin-polarised): 16 s (bands at 47 k-points) and 18 s (bands at 99 k-points) on 16 vCPUs (AMD EPYC).", "Together these used 4.3 vCPU-hours."]}}